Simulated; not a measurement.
{"formula": "KEuGeS4", "space_group": "P2_1", "property": "relaxed structure and ground state", "method": {"name": "PBE0", "program": "dft", "in_general": "The crystal is relaxed with density functional theory in a plane-wave PAW code, using PBE0, a hybrid functional with a quarter of exact exchange, with spin. DFT starts from a learned potential's guess (PET-MAD or PET-OMat) where that lies near the starting structure, and from the starting structure too where the guess goes far. A few collinear magnetic orders are tried wherever a moment survives, and the relaxation keeps the starting symmetry unless such an order lowers it. All this is at 0 K, for perfectly ordered crystals, without zero-point energy, spin–orbit coupling, a Hubbard U or long-range dispersion forces. Here r²SCAN relaxes each crystal first and searches its magnetic orders. PBE0 then relaxes it again on a coarser k-mesh, and its energy is corrected to the usual mesh by the change that r²SCAN shows between the two. In HSE06, where we tested it, that leaves an error of about 2 meV per atom in an insulator, and up to 20 in a metal. Where both functionals give a crystal no moments and a gap of over 0.15 eV, and r²SCAN shows that the coarser mesh displaces its structure, that is corrected in the same way."}, "notes": ["Eu's 4f electrons are in the valence. Functionals often place such levels poorly, and we haven't tested PBE0 on them."], "caution": "Some of these results are doubtful; see the notes after them.", "values": {"volume_Å3_per_atom": 26.59, "density_g_per_cm3": 3.5, "formation_energy_eV_per_atom": -1.213, "band_gap_eV": 1.74, "least_direct_gap_eV": 1.77, "magnetic_order": "ferromagnetic", "net_spin_moment_μB_per_formula_unit": 6.0, "largest_atomic_spin_moment_μB": 6.13}, "structure": {"cell": {"a": 6.623, "b": 6.744, "c": 8.712, "beta": 106.93}, "sites": [["K", "2a", 0.2337, 0, 0.4346], ["Eu", "2a", 0.2682, 0.9749, 0.9457], ["Ge", "2a", 0.274, 0.5173, 0.1742], ["S", "2a", 0.0687, 0.5818, 0.9297], ["S", "2a", 0.074, 0.5226, 0.334], ["S", "2a", 0.4806, 0.2506, 0.7799], ["S", "2a", 0.471, 0.2477, 0.1993]], "relaxed_in": "PBE0", "starting_structure": "a measured one from the Crystallography Open Database", "before_relaxation": {"space_group": "P2_1", "cell": {"a": 6.51, "b": 6.649, "c": 8.603, "beta": 107.8}, "sites": [["K", "2a", 0.2329, 0, 0.4361], ["Eu", "2a", 0.2698, 0.9822, 0.9475], ["Ge", "2a", 0.2792, 0.5165, 0.1792], ["S", "2a", 0.0729, 0.5746, 0.927], ["S", "2a", 0.0792, 0.5187, 0.3411], ["S", "2a", 0.4741, 0.2554, 0.7753], ["S", "2a", 0.4843, 0.2459, 0.2084]]}}, "measured": ["Measured at 167 K: a = 6.510 Å, b = 6.649 Å, c = 8.603 Å and β = 107.80° (Evenson and Dorhout, Inorganic Chemistry, 2001; COD 4319635). The relaxed volume is 5.0% larger. In the measured cell, the relaxed fractional coordinates put every atom within 0.10 Å of its measured place."], "notes_on_the_results": {"notes": ["Relaxed KEuGeS₄: space group P2_1, 14 atoms in the primitive cell, 26.59 Å³ per atom, 3.50 g/cm³", "Neighbours: K has 8 S at 3.26 to 3.71 Å [1 more S at 4.44 Å]. Eu has 7 S at 2.82 to 2.95 Å. Ge has 4 S (1 at 2.18 and 3 at 2.21 Å) [GeS₄ tetrahedron, angles 101 to 116°]. S1 has 1 Ge at 2.21 Å, 2 Eu at 2.84 and 2.95 Å and 1 K at 3.27 Å. S2 has 1 Ge at 2.18 Å, 1 Eu at 2.82 Å and 3 K (1 at 3.26, 1 at 3.42 and 1 at 3.71 Å). S3 and S4 have 1 Ge at 2.21 Å, 2 Eu at 2.86 to 2.95 Å and 2 K at 3.37 to 3.64 Å. The shortest Eu–Ge distance is 3.45 Å and K–Ge 3.97 Å.", "Formation energy: −1.213 eV per atom, from bcc K (space group Im-3m), distorted bcc Eu (space group Cmme, antiferromagnetic in the lowest state that our search found in PBE0), Ge (space group Fd-3m) and orthorhombic S₈ (space group Fddd).", "A moment of about 6 μB marks Eu as trivalent, or nearly so. The real trivalent ion has no moment in its ground state, since its orbital moment, which is left out here, cancels its spin. Functionals also tend to put its one empty majority-spin 4f level too low, which can make a gap far too narrow.", "Magnetism: ferromagnetic, with a net moment of 6.00 μB per formula unit (μ₀M = 0.376 T). The moments within atomic spheres, whose radii are about 0.4 of each atom's shortest bond and so grow with it, are Eu 6.13, S1 −0.04, S3 −0.04, S4 −0.04 μB. r²SCAN searched the magnetic orders from ten collinear starts, and its best with opposed spins was then relaxed in PBE0 too. In PBE0 that lies 0.0 meV per Eu above parallel spins, which is too little to rank them. r²SCAN ranked the orders without a gap, which changes the couplings, so an order that wasn't tried in PBE0 may lie lower. In r²SCAN itself, the best order with opposed spins lies 0.6 meV per Eu above parallel spins.", "PBE0 began from r²SCAN's result, and ran on a coarser k-mesh. r²SCAN makes this crystal a metal, unlike PBE0, so it can't correct the energy for that mesh, which may leave it off by a few meV per atom.", "r²SCAN had relaxed the crystal to 26.49 Å³ per atom.", "The first relaxation, in r²SCAN, ended with no gap, so PBE0 was also started from the starting structure. That start ended within 4 meV per atom of the first, which is too near to rank them on these k-meshes. The first one's result is given.", "Band gap (PBE0): 1.74 eV, indirect, from Γ to a point near k = (0, 0.27, 0.5). Both edges belong to the majority spin. The least direct gap within one spin is 1.77 eV, at the zone-boundary point k = (0, 0, 0.5). Here k is in the reciprocal axes of the conventional cell. On this structure r²SCAN has no gap."], "on_the_method": {"caveats": ["A moment of about 6 μB marks Eu as trivalent, or nearly so. The real trivalent ion has no moment in its ground state, since its orbital moment, which is left out here, cancels its spin. Functionals also tend to put its one empty majority-spin 4f level too low, which can make a gap far too narrow."]}}, "run_times": {"this_calculation": ["r²SCAN single point, 4 runs (14 atoms, spin-polarised): from 51 s (24 k-points) to 1.8 min (36 k-points) on 4 vCPUs, summing to 5.1 min.", "r²SCAN single point, 37 runs (spin-polarised): from 24 s (14 atoms, 90 k-points, light settings) to 5.7 min (28 atoms, 48 k-points, light settings) on 16 vCPUs, summing to 58 min.", "r²SCAN relaxation (14 atoms, 96 k-points, spin-polarised, 6 steps): 2.5 min on 16 vCPUs (AMD EPYC).", "r²SCAN+U single point, 4 runs (14 atoms, 24 k-points, spin-polarised): 44 s to 2.0 min each on 4 vCPUs, summing to 5.4 min.", "r²SCAN+U single point, 34 runs (spin-polarised): from 33 s (28 atoms, 48 k-points, light settings) to 9.7 min (28 atoms, 120 k-points) on 16 vCPUs, summing to 59 min.", "r²SCAN+U search for the lowest filling of the orbitals, 2 runs (14 atoms, 12 k-points, spin-polarised, light settings): 95 s to 2.8 min each on 4 vCPUs.", "r²SCAN+U search for the lowest filling of the orbitals, 2 runs (28 atoms, 9 k-points, spin-polarised, light settings): 52 to 57 s each on 16 vCPUs (AMD EPYC).", "PBE0 single point, 5 runs (14 atoms, spin-polarised): from 12 min to 20 min (both of those: 36 k-points) on 16 vCPUs (AMD EPYC), summing to 80 min.", "PBE0 single point, 4 runs (28 atoms, 18 k-points, spin-polarised): 20 to 31 min each on 32 vCPUs, summing to 1.7 h.", "PBEsol+U single point, 8 runs (spin-polarised): from 17 s (14 atoms, 12 k-points) to 1.7 min (28 atoms, 9 k-points) on 4 vCPUs, summing to 6.7 min.", "PBEsol+U search for the lowest filling of the orbitals, 4 runs (spin-polarised, light settings): from 2.2 min (14 atoms, 12 k-points) to 22 min (28 atoms, 9 k-points) on 4 vCPUs, summing to 38 min.", "PBE0 relaxation, 2 runs (14 atoms, 36 k-points, spin-polarised): 47 min (7 steps) and 59 min (6 steps) on 16 vCPUs (AMD EPYC).", "PBE0 relaxation, 2 runs (28 atoms, 18 k-points, spin-polarised, 6 steps): 86 min to 1.9 h each on 32 vCPUs (AMD EPYC).", "r²SCAN single point with band energies, 3 runs (14 atoms, 252 k-points, spin-polarised): from 2.0 min (bands at 35 k-points) to 7.1 min (bands at 194 k-points) on 16 vCPUs, summing to 12 min.", "PBE0 single point with band energies (14 atoms, 40 k-points, bands at 6 k-points, spin-polarised): 16 min on 16 vCPUs (Intel Xeon).", "Together these used 254 vCPU-hours."]}}